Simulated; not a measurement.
{"formula": "Sr2Ge", "space_group": "Pnma", "property": "Seebeck coefficient against doping and temperature", "of": {"carriers": "electrons"}, "method": {"name": "Boltzmann equation at a constant relaxation time, on r²SCAN's bands with spin–orbit coupling", "program": "The DFT code and BoltzTraP2 26.3.1", "known_error": "In our tests on 18 doped crystals with gaps under 1 eV in r²SCAN, it missed 76 measured coefficients by 24 μV/K in the median, and nine in ten by under 100. Our checks add no k-points between the lines that a note describes, so a value can occasionally be off by several times what they show, above all where many bands cross near an edge, as in a supercell."}, "notes": ["Each mass is that of one parabolic band with as many electrons and the same conductivity or Seebeck coefficient. Those are of the electrons alone, and count the undoped crystal's own among them.", "The values without an axis are for grains of all orientations side by side.", "While one sign of carrier conducts, the coefficient depends on how the relaxation time changes with energy, and not on its length. The second set of values has scattering in proportion to the density of states, which in doped crystals missed measurements by more, nearly always falling short, and sometimes had the wrong sign.", "Doping only moves the Fermi level in the static crystal's bands, which is crude at 10²¹ per cm³. Phonon drag and polarons are left out, and whether the crystal can be so doped or so heated isn't calculated."], "caution": "Some of these results are doubtful; see the notes after them.", "values": {"net_doping_per_cm3": [1e+18, 1e+19, 1e+20, 1e+21], "seebeck_coefficient_microvolt_per_K": {"300 K": [-355, -171, -53, -40], "600 K": [-450, -263, -117, -80], "900 K": [-324, -334, -186, -109]}, "seebeck_coefficient_with_scattering_by_density_of_states_microvolt_per_K": {"300 K": [-305, -124, -17, 17], "600 K": [-390, -198, -41, 30], "900 K": [-360, -249, -78, 28]}, "seebeck_coefficient_by_axis_microvolt_per_K": {"a": {"300 K": [-356, -171, -52, -57], "600 K": [-449, -266, -128, -103], "900 K": [-228, -345, -212, -135]}, "b": {"300 K": [-353, -169, -50, -37], "600 K": [-446, -257, -107, -68], "900 K": [-337, -322, -168, -89]}, "c": {"300 K": [-363, -179, -61, -31], "600 K": [-469, -280, -139, -81], "900 K": [-393, -365, -213, -120]}}, "conductivity_over_relaxation_time_1e18_per_ohm_m_s": {"300 K": [0.096, 0.92, 7.2, 42], "600 K": [0.084, 0.81, 6.7, 39], "900 K": [0.19, 0.7, 5.8, 35]}, "conductivity_over_relaxation_time_by_axis_1e18_per_ohm_m_s": {"a": {"300 K": [0.05, 0.48, 3.7, 31], "600 K": [0.044, 0.43, 3.6, 29], "900 K": [0.12, 0.39, 3.3, 27]}, "b": {"300 K": [0.19, 1.8, 14, 62], "600 K": [0.16, 1.6, 12, 58], "900 K": [0.34, 1.3, 10, 52]}, "c": {"300 K": [0.045, 0.45, 4.1, 34], "600 K": [0.043, 0.43, 4.0, 31], "900 K": [0.1, 0.41, 3.7, 28]}}, "undoped_seebeck_coefficient_microvolt_per_K": {"600 K": -293, "900 K": -267}, "undoped_seebeck_coefficient_with_scattering_by_density_of_states_microvolt_per_K": {"600 K": -561, "900 K": -375}, "undoped_seebeck_coefficient_by_axis_microvolt_per_K": {"a": {"600 K": -14, "900 K": -128}, "b": {"600 K": -359, "900 K": -291}, "c": {"600 K": -450, "900 K": -354}}, "undoped_conductivity_over_relaxation_time_1e18_per_ohm_m_s": {"600 K": 0.0096, "900 K": 0.16}, "undoped_conductivity_over_relaxation_time_by_axis_1e18_per_ohm_m_s": {"a": {"600 K": 0.0067, "900 K": 0.1}, "b": {"600 K": 0.018, "900 K": 0.28}, "c": {"600 K": 0.0044, "900 K": 0.083}}, "undoped_carriers_of_each_sign_per_cm3": {"600 K": 8.7e+16, "900 K": 1.8e+18}, "fermi_level_above_the_conduction_band_bottom_eV": {"300 K": [-0.04, 0.03, 0.19, 0.47], "600 K": [-0.14, -0.02, 0.17, 0.44], "900 K": [-0.21, -0.09, 0.12, 0.41]}, "conductivity_mass_in_electron_masses": {"300 K": [0.29, 0.31, 0.39, 0.67], "600 K": [0.34, 0.35, 0.42, 0.72], "900 K": [0.41, 0.42, 0.49, 0.8]}, "seebeck_mass_in_electron_masses": {"300 K": [0.34, 0.34, 0.38, 1.3], "600 K": [0.37, 0.38, 0.47, 1.4], "900 K": [0.48, 0.49, 0.61, 1.3]}, "highest_power_factor_over_relaxation_time_1e10_W_per_m_K2_s": {"300 K": 7.2, "600 K": 25, "900 K": 42}, "doping_at_that_power_factor_per_cm3": {"300 K": 6e+20, "600 K": 1e+21, "900 K": 1e+21}, "seebeck_coefficient_at_that_power_factor_microvolt_per_K": {"300 K": -48, "600 K": -80, "900 K": -109}, "with_a_coefficient_of_at_least_100_microvolt_per_K": {"highest_power_factor_over_relaxation_time_1e10_W_per_m_K2_s": {"300 K": 2.8, "600 K": null}, "doping_at_that_power_factor_per_cm3": {"300 K": 2e+19, "600 K": null}, "seebeck_coefficient_at_that_power_factor_microvolt_per_K": {"300 K": -139, "600 K": null}}, "gap_of_these_bands_eV": 0.67}, "structure": {"cell": {"a": 8.161, "b": 5.166, "c": 9.586}, "sites": [["Sr", "4c", 0.018, 0.25, 0.1737], ["Sr", "4c", 0.1502, 0.25, 0.5793], ["Ge", "4c", 0.2533, 0.25, 0.8994]], "relaxed_in": "r²SCAN", "starting_structure": "a measured one from the Crystallography Open Database"}, "ground_state": {"method": "r²SCAN", "program": "dft", "energy_above_hull_meV_per_atom": 0, "magnetic_order": "none"}, "notes_on_the_results": {"notes": ["The undoped crystal's own electrons and holes change the coefficient by 10 μV/K or more up to 10¹⁹ per cm³ at 900 K, and the second set's often at heavier doping and lower temperature too. Those values hang on the gap, and on giving electrons and holes the same relaxation time. r²SCAN usually makes a gap too narrow.", "The bands have a gap of 0.67 eV, against a gap of 0.67 eV without spin–orbit coupling.", "Within 0.3 eV of their bottom, the conduction bands have minima at Γ (one valley).", "The sums count the calculated bands' states within 1.2 eV of the band edges, with BoltzTraP2's limit on the Fermi function's argument (fd._FD_XMAX) set to 60. For the second set, our script finds the mean squared velocity at each energy in bins of 0.005 meV, on up to eight randomly shifted k-meshes.", "BoltzTraP2 interpolated the bands from 566 k-points that symmetry leaves distinct, and misses further points near the edges by about 1 meV. The crystal's lattice planes lie up to 9.6 Å apart, so each k-point near a band edge was put on a line of 12 across the zone, at right angles to those planes. As a check, the sums were repeated with lines of half as many, and with a Fourier series that is smoother from one line to the next, each time with other random shifts. That changes the given tables of Seebeck coefficients and conductivities by 5% or less, with a coefficient's size taken as at least 86 μV/K and at most 500. Any that it changes by over 5%, or doesn't give, is null, as is an axis's coefficient wherever its conductivity is. So is any mass or power factor that rests on one, or itself changes by over 10%, or whose best doping isn't settled.", "The undoped values hang on the gap, and the coefficient above all on the assumption that electrons and holes have the same relaxation time. At 600 K they hold only for a perfect crystal, since a real one's defects can outnumber so few carriers. At 300 K so few carriers cross the gap that they aren't given.", "The highest power factor is sought among the dopings of 10¹⁷ to 10²¹ per cm³ that give the coefficient the carriers' own sign, and leave the Fermi level within 0.5 eV of the gap. At 600 and 900 K it is still rising at one of those limits. At 300 and 600 K its coefficient is under 100 μV/K in size, so the carriers' own conduction of heat would leave a poor thermoelectric.", "The remaining notes are on the crystal's structure and ground state.", "At its size, the gap in r²SCAN is typically 20 to 40% too narrow, by our tests, and can be under half the real one."]}, "run_times": {"this_property": ["r²SCAN+SOC single point with band energies, 6 runs (12 atoms, 54 k-points): from 22 s (bands at 28 k-points) to 4.4 min (bands at 185 k-points) on 16 vCPUs, summing to 10 min.", "BoltzTraP2, band interpolation and Boltzmann transport, 3 runs (12 atoms, 17 bands): from 19 s to 33 s (both of those: 566 irreducible k-points) on 4 vCPUs (AMD EPYC), summing to 84 s.", "BoltzTraP2, band interpolation and search for valleys (12 atoms, 17 bands, 202 irreducible k-points): 5 s on 4 vCPUs (Intel Xeon).", "Together these used 2.8 vCPU-hours."]}}